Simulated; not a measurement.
{"formula": "Mn2AlSi", "space_group": "I4/mmm", "property": "magnetic moments under pressure", "method": {"name": "r²SCAN, from cells of slightly less and more volume with the shape and atoms relaxed, at 0 K", "program": "dft", "known_error": "In our tests of r²SCAN on three strongly magnetic metals, the net moment's fall with pressure was within 12% of the measured one in two of them, but three times too small in YFe₂, and in 29 crystals whose d ln m/d ln V was 1 or more, another meta-GGA found no magnetic order in half, and typically differed by a factor of two in the rest."}, "notes": ["r²SCAN can give V, Cr or Mn moments that are too large, or that the real metal lacks, and may then make it far too soft. In one test, on ten metals in which a third or more of the atoms were of those elements and had at least 1 μB, three bulk moduli were 24 to 43% below the measured ones, and the rest within 18%.", "The remaining notes are on the crystal's structure and ground state.", "r²SCAN can give a metal moments that are too large, or that the real one lacks, and can choose the wrong order."], "structure": {"cell": {"a": 3.781, "c": 7.2}, "sites": [["Mn", "4d", 0, 0.5, 0.25], ["Al", "2a", 0, 0, 0], ["Si", "2b", 0, 0, 0.5]], "relaxed_in": "r²SCAN", "starting_structure": "a calculated one from the Alexandria database"}, "values": {"log_moment_slope_with_log_volume": 1.13, "hydrostatic_bulk_modulus_GPa": 118}, "ground_state": {"method": "r²SCAN", "program": "dft", "energy_above_hull_meV_per_atom": 33, "magnetic_order": "antiferromagnetic"}, "notes_on_the_results": {"notes": ["With 2% less and more volume (steps of 0.02 in ln V), and the shape and atoms relaxed, in the same magnetic order, the pressure changes by +2.40 and −2.31 GPa, which is a bulk modulus of 118 GPa. Each 1% of volume changes a by 0.31% and c by 0.39%.", "The integral of the spin density's size, which is 1.64 μB per atom, changes by −2.43% when squeezed and by +2.08% when stretched, so d ln m/d ln V is 1.13."]}, "run_times": {"this_property": ["r²SCAN relaxation in a fixed cell, 5 runs (8 atoms, 810 k-points, spin-polarised, 1 step): 6 to 10 s each on 16 vCPUs (AMD EPYC), summing to 40 s."]}}